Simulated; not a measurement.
{"formula": "InGaF4", "space_group": "C2/c", "property": "vacancy", "of": {"defect": "Ga vacancy", "charge": 0}, "method": {"name": "r²SCAN supercell, relaxed in a fixed cell", "program": "dft", "known_error": "In 25 pure metals the vacancy's energy was 0.3 eV from the measured one on average and up to 1.1 eV off, and five vacancies other than O's in compounds with a gap were 0.2 to 1.1 eV too low; no alloy or metallic compound was checked, and of magnetic compounds only two oxides, whose O vacancies were 0.3 and 0.9 eV too high."}, "notes": ["Only the neutral defect was calculated, though in a crystal with a gap a charged one may cost less.", "The remaining notes are on the crystal's structure and ground state.", "The gap of a halide in r²SCAN is typically 25 to 35% too narrow, by our tests."], "values": {"formation_energy_with_its_atom_put_in_its_element_eV": null, "element_as": null, "change_of_net_moment_muB": null}, "structure": {"cell": {"a": 13.333, "b": 5.036, "c": 5.349, "beta": 108.03}, "sites": [["In", "4e", 0, 0.2327, 0.25], ["Ga", "4c", 0.25, 0.25, 0], ["F", "8f", 0.1131, 0.3744, 0.9171], ["F", "8f", 0.2107, 0.0458, 0.6795]], "relaxed_in": "r²SCAN", "starting_structure": "a calculated one from the Open Quantum Materials Database"}, "ground_state": {"method": "r²SCAN", "program": "dft", "energy_above_hull_meV_per_atom": 0, "magnetic_order": "none"}, "notes_on_the_results": {"notes": ["Its energy isn't settled. Of the 33 atoms over 5.0 Å away, it moves 1 by more than the 0.5 Å that is allowed. The largest such move is In's 0.62 Å, so the supercell may be too small for it, or the crystal unstable. In a supercell of 72 atoms that repeats every 10.4 Å, the calculation gave 2.35 eV for the vacancy, against α-Ga (space group Cmce). The cell's net moment changed by 1.00 μB. A lone vacancy's energy in this crystal may be very different, so nothing here counts as a value. A learned potential (PET-OMat) gave DFT its first guess. Seven further starting structures for DFT had a new bond between two of the vacancy's anions, or one anion moved into the empty site. One of the first kind gave the lowest form, though those anions moved apart again."]}, "run_times": {"this_property": ["The learned potential PET-OMat, relaxations of a supercell with a vacancy (71 atoms, 1 defect position): 2.3 min on 16 vCPUs (Intel Xeon).", "r²SCAN relaxation in a fixed cell, 18 runs (9 k-points): from 28 s (71 atoms, 7 steps) to 2.4 min (71 atoms, 26 steps) on 16 vCPUs, summing to 23 min.", "r²SCAN single point, 23 runs: from 19 s to 88 s (both of those: 71 atoms, 9 k-points, spin-polarised) on 16 vCPUs, summing to 16 min.", "r²SCAN single point, 2 runs (12 atoms): 8 s (54 k-points) and 23 s (108 k-points) on 4 vCPUs.", "Together these used 11 vCPU-hours.", "Its runs, timed or not, include those on the perfect crystal, but not any shared ones behind its element's energy."]}}